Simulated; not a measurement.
{"formula": "TiMo7", "space_group": "R-3m", "property": "Bader charges", "method": {"name": "r²SCAN, with Bader's analysis of the density", "program": "our DFT code", "known_error": "In our tests on over 100 crystals, our DFT code's and VASP's mean charges of an element differed by 0.01 e in the median, and by about 0.3 e at most, in perchlorates, where our DFT code's match a calculation with all the electrons."}, "notes": ["Sites are numbered by element in the order of the structure's list, and are given only where an element's atoms differ by 0.05 e or more.", "A Bader charge is not an oxidation state: in a salt it's usually smaller, and in an alloy it also counts how the atoms share the space.", "Our own script averages the atoms' charges, and gives any maximum of the density on a bond between two like atoms of a non-metal or metalloid to those atoms.", "Electrons between the atoms, as in an electride, count as an atom's unless the density has a maximum there."], "values": {"mean_charges_e": {"Ti": 1.16, "Mo": -0.17}, "charges_of_unlike_sites_e": {"Mo1": -0.07, "Mo2": -0.12, "Mo3": -0.24}, "mean_basin_volumes_Å3": {"Ti": 10.1, "Mo": 16.4}}, "structure": {"cell": {"a": 8.897, "c": 10.933}, "sites": [["Ti", "6c", 0, 0, 0.127], ["Mo", "6c", 0, 0, 0.377], ["Mo", "18h", 0.1663, 0.8337, 0.4576], ["Mo", "18h", 0.1663, 0.8337, 0.7083]], "relaxed_in": "r²SCAN", "starting_structure": "a calculated one from the Alexandria database"}, "ground_state": {"method": "r²SCAN", "program": "our DFT code", "energy_above_hull_meV_per_atom": 10, "magnetic_order": "none"}, "run_times": {"this_property": ["Our DFT code, r²SCAN single point with Bader charges (16 atoms, 500 k-points): 28 s on 16 vCPUs (Intel Xeon)."]}}